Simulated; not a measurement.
{"subject": "Diffusion of one Ge adatom on bare MgO(100)", "series": ["Adatoms on bare MgO(100), in which the adatom changes", "Ge adatoms on bare faces of compounds and semiconductors, in which the substrate changes"], "substrate": "The cell has Mg₄₈O₄₈ and one adatom, in 11.87 × 11.87 Å at 90°, and is 19.7 Å high. The slab was cut from the bulk crystal, with 3 planes, of which the lowest is held. Its back is bare. Its lattice constants are r²SCAN+rVV10's. The clean slab was relaxed in each semilocal method, also from one random shake, which found nothing lower by over 0.02 eV.", "method": {"r²SCAN+rVV10": "Plane-wave PAW in the DFT code, with a cutoff of 570 eV (the middle of a smooth one), 2 × 2 k-points shifted off Γ, Gaussian smearing of 0.01 eV extrapolated to zero, and a dipole correction. Spin is collinear, with a free moment. Each site and saddle is converged to 0.03 eV/Å on DFT's own forces, and each saddle's DFT curvature along its path is negative or nearly zero, unless a doubt says otherwise. Forces had an SCF tolerance of 1e-6 eV an atom, which is looser than the default. Each energy had the default, and the program's search for lower electronic states.", "rev-vdW-DF2": "Converged in the same way in the same cell, with a cutoff of 510 eV. Its points began at r²SCAN+rVV10's, and it had no search of its own for other sites or paths.", "PBEsol": "Converged in the same way in the same cell, with a cutoff of 510 eV. Its points began at r²SCAN+rVV10's, and it had no search of its own for other sites or paths.", "HSE06+D3(BJ)": "Single points on r²SCAN+rVV10's structures, at 510 eV, with the search for lower electronic states. D3 has its published weights, under which its coefficients can jump along a path, so the barriers are HSE06's without it. Only each route's highest saddle was repeated.", "search": "The learned potential PET-MAD-S v1.6.0 and then PET-OMAD-S v1.0.0, corrected to this case's 20 r²SCAN+rVV10 points, proposed the structures. From 6 unlike places it found 2 sites and traced 1 path between sites. Exchange with the surface's atoms isn't covered. Every energy here is DFT's, but which sites a saddle joins, and the stability of each point in other directions, rest on that corrected potential. One more round let routes stop at minima beneath the surface that lie above the lowest site, and gave no clearly lower route on the corrected potential.", "left_out": "The energies have no zero-point or thermal part, and no spin–orbit coupling. The cell is neutral, and the surface has no defects but those named."}, "known_errors": ["Against 87 measured barriers on flat faces, mostly of metals, r²SCAN+rVV10's median error is 26% (0.08 eV), more often too high than too low, which misses our mark of 20%. Between cases that share an adatom or a substrate and differ by over 0.1 eV, it has the right order in 169 of 186 pairs, with a mean error of 47% of the mean difference. The measurements have errors too, and those of different laboratories sometimes differ severalfold. Only 9 of them aren't on metals (Ge(001), Si(001), TiO2(110), graphene), and there the median error is 31% (0.09 eV), or 26% in PBEsol.", "Against 26 measured adsorption energies of metal atoms, nearly all on metals, r²SCAN+rVV10's median error is 26% (0.53 eV; always guessing the measured median gives 15%), and it binds too strongly in 21. That misses our mark of 10%.", "A harder search from other starts, begun on another potential, was made for 19 random cases of this sort (4 slower ones, on the less symmetric faces above all, had not ended, and may do worse). It changed 1 of 18 barriers by over 0.03 eV (+0.12 eV), and 3 more had a value in only one of the searches. Rearranged structures are only met by chance, and it met one over 0.1 eV below the usual search's lowest in 4 of those cases. In one its lowest site was 0.1 eV (3%) lower.", "Thicker or wider slabs of this sort weren't tried with an adatom."], "meanings": "An adsorption energy is from the clean slab and the free atom, and is negative where the atom binds. A barrier for hopping is the highest saddle on the lowest route that was found from the adatom's lowest site to a copy of it, less that site's energy. A structure counts as rearranged, and not as a site, if an atom of the slab has left its place, or if the adatom lies over 2 Å below where it would touch the slab from above (by covalent radii).", "doubts": ["Some of these results are doubtful; see the notes after them."], "energies_eV": {"barrier for hopping, in the easiest direction": {"r²SCAN+rVV10": 0.826, "rev-vdW-DF2": 0.598, "PBEsol": 0.578, "HSE06": 0.737}, "adsorption energy": {"r²SCAN+rVV10": -1.807, "rev-vdW-DF2": -1.564, "PBEsol": -1.725, "HSE06+D3(BJ)": -1.802}}, "agreement_between_methods": ["The barrier for hopping spans 0.248 eV among these 4 methods, or 36% of their mean size.", "The adsorption energy spans 0.243 eV among these 4 methods, or 14% of their mean size.", "They agree on the sign of each energy that more than one of them gives."], "rates_per_second": {"about": "At 25, 100, 250 and 400 °C, for crossing one copy of that saddle from the site that its barrier counts from, by transition-state theory with no tunnelling or recrossing. Every method takes r²SCAN+rVV10's prefactors, which treat the adatom alone, on a held slab, as a quantum harmonic oscillator. The prefactors haven't been checked against measurements, and an error of 0.1 eV in a barrier changes a rate 49-fold at 25 °C and 5.6-fold at 400 °C.", "hopping, in the easiest direction": {"prefactor": "1.0e12, 1.0e12, 1.0e12, 1.0e12 (from vibrations of 2.0, 2.0 and 5.4 THz at the site, and 4.6 and 4.7 THz across the saddle)", "r²SCAN+rVV10": "1.1e-2, 7.0e0, 1.1e4, 6.6e5", "rev-vdW-DF2": "7.8e1, 8.4e3, 1.7e6, 3.3e7", "PBEsol": "1.7e2, 1.6e4, 2.7e6, 4.7e7", "HSE06": "3.5e-1, 1.1e2, 8.0e4, 3.0e6", "fastest_over_slowest": "1.6e4, 2.2e3, 2.4e2, 72"}}, "routes_in_r²SCAN+rVV10": {"barrier for hopping, in the easiest direction": "Routes of this height span the whole plane. On the corrected potential one of them has 1 move, of 3.0 Å, and advances by (3.0, 0.0) Å."}, "sites_and_saddles_in_r²SCAN+rVV10": {"lowest site": {"nearest_neighbours_A": "1 O at 2.00, 4 Mg at 3.01", "height_over_the_clean_slab's_outermost_atom_A": 2.08, "most_displaced_atom_of_the_slab": "Mg, by 0.08 Å", "adatom's_Bader_charge_e": -0.15, "adatom's_Hirshfeld_moment_muB": 1.38, "cell's_moment_muB": 2.0, "highest_filled_and_lowest_empty_level_at_the_sampled_k_points_from_the_vacuum_eV": {"r²SCAN+rVV10": [-4.06, -2.11], "HSE06+D3(BJ)": [-4.28, -1.88]}, "atoms_around_the_adatom_A": "Ge 0.00 0.00 0.00; O 0.00 0.00 -2.00; Mg 1.54 1.54 -2.08; Mg 1.54 -1.54 -2.08; Mg -1.54 1.54 -2.08; Mg -1.54 -1.54 -2.08; O 2.97 0.00 -2.09; O 0.00 2.97 -2.09; O 0.00 -2.97 -2.09; O -2.97 0.00 -2.09"}, "saddle of the hop": {"energy_over_the_lowest_site_eV": 0.826, "nearest_neighbours_A": "1 O at 2.19, 1 O at 2.42, 2 Mg at 2.54", "height_over_the_clean_slab's_outermost_atom_A": 1.89, "most_displaced_atom_of_the_slab": "Mg, by 0.18 Å", "adatom's_Bader_charge_e": -0.2, "adatom's_Hirshfeld_moment_muB": 0.0, "highest_filled_and_lowest_empty_level_at_the_sampled_k_points_from_the_vacuum_eV": {"r²SCAN+rVV10": [-3.21, -1.84], "HSE06+D3(BJ)": [-3.46, -1.55]}, "adatom's_rough_share_of_the_motion_along_the_path": 0.76, "atoms_around_the_adatom_A": "Ge 0.00 0.00 0.00; O -1.29 0.00 -1.78; O 1.61 0.00 -1.80; Mg 0.19 -1.67 -1.90; Mg 0.19 1.67 -1.90; Mg -2.80 1.52 -1.90; Mg -2.80 -1.52 -1.90; O -1.33 3.01 -1.94; O -1.33 -3.01 -1.94; O 1.68 3.01 -1.94; O 1.68 -3.01 -1.94; Mg 3.14 -1.51 -1.90; Mg 3.14 1.51 -1.90"}, "other site 1": {"energy_over_the_lowest_site_eV": 0.821, "nearest_neighbours_A": "2 O at 2.28, 2 Mg at 2.52", "height_over_the_clean_slab's_outermost_atom_A": 1.87, "most_displaced_atom_of_the_slab": "Mg, by 0.19 Å", "adatom's_Bader_charge_e": -0.21, "adatom's_Hirshfeld_moment_muB": 0.0, "highest_filled_and_lowest_empty_level_at_the_sampled_k_points_from_the_vacuum_eV": {"r²SCAN+rVV10": [-3.17, -1.72]}, "atoms_around_the_adatom_A": "Ge 0.00 0.00 0.00; O 1.45 0.00 -1.77; O -1.45 0.00 -1.77; Mg 0.00 1.67 -1.88; Mg 0.00 -1.67 -1.88; Mg -2.97 -1.51 -1.88; Mg 2.97 -1.51 -1.88; Mg -2.97 1.51 -1.88; Mg 2.97 1.51 -1.88; O -1.51 3.01 -1.92; O 1.51 3.01 -1.92; O 1.51 -3.02 -1.92; O -1.51 -3.02 -1.92"}}, "clean_surface": {"band_edges_on_a_Γ_centred_2x2_mesh_from_the_vacuum_eV": {"r²SCAN+rVV10": [-5.46, -1.36], "HSE06+D3(BJ)": [-6.11, -1.22]}, "the_same_at_the_k_points_of_the_adatom's_runs,_which_can_miss_the_edges": {"r²SCAN+rVV10": [-5.54, -1.15], "HSE06+D3(BJ)": [-6.19, -1.01]}}, "free_atom": {"moment_muB": {"r²SCAN+rVV10": 2.0, "rev-vdW-DF2": 2.0, "PBEsol": 2.0, "HSE06+D3(BJ)": 2.0}}, "notes_on_the_results": {"doubts": ["For the lowest site, the program warned in HSE06+D3(BJ) that D3's coefficients switch near this geometry, which affects the adsorption energy.", "In r²SCAN+rVV10, rev-vdW-DF2, PBEsol and HSE06+D3(BJ) the spin differs between a site and its saddle. The barrier assumes that it changes freely, and a crossing of the two states elsewhere on the path could lie higher."]}, "run_times": ["r²SCAN+rVV10 relaxation of a clean slab (96 atoms): 101 s on 16 vCPUs (AMD EPYC).", "search for sites and paths on the learned potential PET-MAD-S v1.6.0 (97 atoms): 64 s on 8 vCPUs (Intel Xeon).", "r²SCAN+rVV10 single points that steer the search in the DFT code, 4 runs (97 atoms): 15 to 33 s each on one H100.", "search for sites and paths on the learned potential PET-OMAD-S v1.0.0, corrected to the DFT points so far, 4 runs (97 atoms): 67 to 238 s each on 8 vCPUs (AMD EPYC, Intel Xeon).", "r²SCAN+rVV10 points that settle a minimum, and its search for lower states, in the DFT code, 2 runs (97 atoms): 41 to 58 s each on one H100.", "r²SCAN+rVV10 points that settle a saddle, and its search for lower states, in the DFT code (97 atoms): 161 s on one H100.", "r²SCAN+rVV10 single point of a clean slab, with the search for lower states, in the DFT code (96 atoms): 78 s on 16 vCPUs (AMD EPYC).", "r²SCAN+rVV10 states of a free atom in the DFT code (1 atoms): 449 s on 8 vCPUs (Intel Xeon).", "r²SCAN+rVV10 single point of a clean slab, for its band edges, in the DFT code (96 atoms): 11 s on one H200.", "r²SCAN+rVV10 single points for the adatom's vibrations in the DFT code, 2 runs (97 atoms): 21 to 31 s each on one H100.", "rev-vdW-DF2 relaxation of a clean slab, 2 runs (96 atoms): 23 to 86 s each on 16 vCPUs (AMD EPYC).", "rev-vdW-DF2 single point of a clean slab, with the search for lower states, in the DFT code (96 atoms): 56 s on 16 vCPUs (AMD EPYC).", "rev-vdW-DF2 states of a free atom in the DFT code (1 atoms): 90 s on 8 vCPUs (AMD EPYC).", "rev-vdW-DF2 points that settle a minimum, and its search for lower states, in the DFT code (97 atoms): 42 s on one H100.", "rev-vdW-DF2 points that settle a saddle, and its search for lower states, in the DFT code (97 atoms): 66 s on one H100.", "PBEsol relaxation of a clean slab, 2 runs (96 atoms): 11 to 59 s each on 16 vCPUs (AMD EPYC).", "PBEsol single point of a clean slab, with the search for lower states, in the DFT code (96 atoms): 64 s on 16 vCPUs (AMD EPYC).", "PBEsol states of a free atom in the DFT code (1 atoms): 46 s on 8 vCPUs (AMD EPYC).", "PBEsol points that settle a minimum, and its search for lower states, in the DFT code (97 atoms): 42 s on one H100.", "PBEsol points that settle a saddle, and its search for lower states, in the DFT code (97 atoms): 51 s on one H100.", "HSE06+D3(BJ) single point of a clean slab, with the search for lower states, in the DFT code (96 atoms): 37 s on one H200.", "HSE06+D3(BJ) states of a free atom in the DFT code (1 atoms): 131 s on 8 vCPUs (Intel Xeon).", "HSE06+D3(BJ) single point of a clean slab, for its band edges, in the DFT code (96 atoms): 11 s on one H200.", "HSE06+D3(BJ) single points, with the search for lower states, in the DFT code (97 atoms): 75 s on one H100."]}